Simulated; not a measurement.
{"formula": "LaNiRhGa2", "space_group": "P4/nmm", "property": "relaxed structure and formation energy", "method": {"name": "r²SCAN", "program": "dft", "known_error": "On alloys and other crystals with few anions or none in our tests, it missed measured formation enthalpies by 0.05 eV per atom and volumes by 1.5% on average. Its competing phases and elements may have used any of our builds. Put on one zero, their energies agreed within 0.13 meV per atom in nine of ten, but about one magnetic run in fifty ended in another state."}, "notes": ["A learned potential took the relaxation's first steps, and DFT finished it. No distortion of lower symmetry was looked for, except any that an order of spins or orbitals brings, so the crystal may be unstable against one.", "The hull is built from a list of measured and predicted phases of these elements, in the same method. Most of those were relaxed by a learned potential and then loosely by DFT, which in a few left the potential's cell as it was.", "In our tests the cohesive energies of 22 transition metals missed by 0.4 eV per atom on average, and a compound carries its elements' errors in proportion.", "The states at the Fermi level are averaged over about 0.1 eV.", "A label such as Ga1 counts that element's sites, in the structure's order.", "The formation energy is relative to double hcp La, ferromagnetic fcc Ni, fcc Rh and α-Ga.", "Our list of phases has no other structure of this formula, so none was compared."], "structure": {"origin_choice": 2, "cell": {"a": 4.296, "c": 9.724}, "sites": [["La", "2c", 0.25, 0.25, 0.2457], ["Ni", "2c", 0.25, 0.25, 0.6216], ["Rh", "2a", 0.75, 0.25, 0], ["Ga", "2b", 0.75, 0.25, 0.5], ["Ga", "2c", 0.25, 0.25, 0.8696]], "relaxed_in": "r²SCAN", "before_relaxation": {"source": "a calculated one from the Open Quantum Materials Database", "space_group": "P4/nmm", "origin_choice": 2, "cell": {"a": 4.31, "c": 9.816}, "sites": [["La", "2c", 0.25, 0.25, 0.2456], ["Ni", "2c", 0.25, 0.25, 0.6229], ["Rh", "2a", 0.75, 0.25, 0], ["Ga", "2b", 0.75, 0.25, 0.5], ["Ga", "2c", 0.25, 0.25, 0.8691]]}}, "values": {"formation_energy_eV_per_atom": -0.745, "energy_above_hull_meV_per_atom": 0, "cohesive_energy_eV_per_atom": 4.69, "band_gap_eV": 0.0, "states_at_fermi_level_per_eV_per_atom": 0.47, "unenhanced_sommerfeld_coefficient_mJ_per_K2_per_mol_of_atoms": 1.11, "density_g_per_cm3": 8.14, "volume_Å3_per_atom": 17.95, "magnetic_order": "none", "dimensions_of_bonding": 3, "is_polar": false, "nearest_neighbours_Å": {"Ni–Ga": 2.41, "Rh–Ga": 2.49, "La–Rh": 3.21}, "neighbours": {"La": "4 Rh at 3.21 Å, 8 Ga (4 at 3.24 and 4 at 3.28 Å) and 4 Ni at 3.30 Å", "Ni": "5 Ga (1 at 2.41 and 4 at 2.45 Å) and 4 La at 3.30 Å", "Rh": "4 Ga at 2.49 Å, 4 Rh at 3.04 Å and 4 La at 3.21 Å [distorted cuboctahedron]", "Ga1": "4 Ni at 2.45 Å, 4 Ga at 3.04 Å and 4 La at 3.28 Å", "Ga2": "1 Ni at 2.41 Å, 4 Rh at 2.49 Å and 4 La at 3.24 Å"}, "shortest_distances_of_other_pairs_Å": {"Ni–Ni": 3.85}, "lowest_mixture_of_other_formulas": [{"formula": "LaRh2Ga2", "space_group": "I4/mmm", "share_of_atoms": 0.5, "formation_energy_eV_per_atom": -0.9, "structure_is_from": "OQMD"}, {"formula": "LaNiGa2", "space_group": "Cmmm", "share_of_atoms": 0.2, "formation_energy_eV_per_atom": -0.672, "structure_is_from": "the Materials Project"}, {"formula": "LaNi2Ga3", "space_group": "Cmcm", "share_of_atoms": 0.15, "formation_energy_eV_per_atom": -0.612, "structure_is_by_analogy": true}, {"formula": "LaNi4Ga", "space_group": "Cmmm", "share_of_atoms": 0.15, "formation_energy_eV_per_atom": -0.408, "structure_is_by_analogy": true}], "energy_above_that_mixture_meV_per_atom": -8}, "notes_on_the_results": {"notes": ["The relaxed crystal is itself among the listed phases, one from OQMD.", "No lower state came from starting with parallel or opposed spins."]}, "run_times": {"relaxation_and_ground_state": ["The learned potential PET-OMat, first guess at the structure, which DFT may not use (10 atoms): 11 s on 4 vCPUs (AMD EPYC).", "r²SCAN single point, 8 runs: from 7 s (10 atoms, 196 k-points, light settings) to 34 s (20 atoms, 98 k-points, spin-polarised, light settings) on 4 vCPUs, summing to 2.1 min.", "r²SCAN single point, 4 runs (spin-polarised, light settings): from 10 s (20 atoms, 98 k-points) to 27 s (20 atoms, 96 k-points) on 16 vCPUs, summing to 76 s.", "r²SCAN relaxation (10 atoms, 216 k-points, 5 steps): 23 s on 4 vCPUs (Intel Xeon 6975P-C).", "r²SCAN single point with band energies (10 atoms, 256 k-points, bands at 126 k-points): 16 s on 4 vCPUs (Intel Xeon 6975P-C).", "Together these used 32 vCPU-minutes."]}}